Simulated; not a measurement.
{"material": "amorphous Si₇₇B₂₃ oxide", "family": "silicate glasses and oxynitrides", "design": {"base": "Si", "second": "B", "second_percent": 23, "third": null, "third_percent": 0, "fourth": null, "fourth_percent": 0, "nitrogen": 0}, "nominal_atomic_percent": {"B": 7.97, "O": 65.34, "Si": 26.69}, "method": "One cell of this glass, which learned potentials quenched from the melt and DFT then relaxed. One cell's values scatter about the glass's. Springs kept the hot anions from pairing. So fast a quench leaves more disorder than a real glass has, and the composition may really crystallise or unmix. VASP then calculated the cells in r²SCAN+rVV10 at one k-point, without spin. A cell counts as relaxed if no force is over 0.15 eV/Å. A learned potential proposes how the ions follow a strain or a field, and directions in which it slides are pinned. That can leave one cell's modulus a fifth too high. The moduli are Voigt's averages, an upper bound. Neighbours are counted within 1.32 times the cation's usual distance to its three nearest anions, and their means are over the cations. The mean bond length averages each kind of bond's median. The formation energy is from the elements' crystals and molecules, whose runs had their own cutoff and k-meshes, with no correction. The electrons' responses are plain r²SCAN's. The spectrum is of independent electrons on a finer mesh, with the empty bands raised by HSE06's shift. Tauc's line is fitted where α is 30,000 to 200,000 per cm, and no gap is given where it ends well below the cells' lowest transitions. The index is at 633 nm, from ε∞ in a finite field, with that spectrum's dispersion.", "check_against_measurements": {"summary": "Against measurements on dense films and bulk glasses of oxides and oxynitrides, this method's mean error, and its root-mean-square error in a change, were: density 1% low and 5% (45 cases); Young's modulus 18% low and 21% (29 cases); index 1% high and 3% (34 cases); dielectric constant κ 3% low and 37% (76 cases); Tauc gap 13% low and 23% (31 cases, and 1 with no value). Over amorphous materials of all sorts, they were 1% high and 2% for 50 bond lengths, and 1% high and 13% for 53 coordination numbers. No formation energy or thermal conductivity was compared.", "properties": {"density": {"bar": "met", "least_change_taken_as_resolved": "12%"}, "Young's modulus": {"bar": "missed, with an error in a change of 21% (23% among films), against a bar of 11% and 64% for predicting no change", "least_change_taken_as_resolved": "26%"}, "refractive index": {"bar": "missed, with an error in a change of 4.1% among films, against a bar of 3.5% and 19% for predicting no change", "least_change_taken_as_resolved": "7%"}, "dielectric constant κ": {"bar": "missed, with an error in a change of 37% (45% among films), against a bar of 15% and 90% for predicting no change", "least_change_taken_as_resolved": "45%"}, "Tauc gap": {"bar": "missed, with an error in a change of 23%, against a bar of 9% and 39% for predicting no change", "least_change_taken_as_resolved": "26%"}, "mean bond length": {"bar": "missed, with an error in a change of 2.7% among films, against a bar of 2% and 22% for predicting no change", "least_change_taken_as_resolved": "4%"}, "mean coordination number": {"bar": "missed, with an error in a change of 13% (15% among films), against a bar of 10% and 69% for predicting no change", "least_change_taken_as_resolved": "17%"}}}, "caution": "Some of these results are doubtful; see the notes after them.", "atoms_in_the_cell": {"B": 8, "O": 66, "Si": 27}, "density_g_per_cm3": 2.05, "youngs_modulus_gpa": 44.065, "mean_coordination": 3.743, "mean_bond_length_angstrom": 1.573, "formation_energy_ev_per_atom": -2.866, "static_dielectric_constant": 3.517, "refractive_index": 1.443, "tauc_gap_ev": 8.422, "bulk_modulus_gpa": 25.775, "shear_modulus_gpa": 18.133, "electronic_dielectric_constant": 2.06, "hse06_gap_between_levels_at_gamma_ev": 7.275, "failures": [], "structure_from_the_learned_potential": {"cubic_cell_side_angstrom": 11.551, "positions_angstrom": {"B": [[0.439, 0.216, 0.52], [10.997, 9.728, 4.864], [1.902, 9.736, 4.693], [4.177, 3.011, 0.341], [2.354, 3.654, 1.803], [10.811, 5.895, 11.232], [10.03, 2.934, 4.437], [0.413, 8.19, 7.964]], "O": [[9.693, 0.574, 7.309], [6.07, 5.028, 10.612], [0.724, 6.043, 2.946], [5.097, 5.215, 8.193], [0.384, 5.707, 6.423], [7.757, 5.166, 8.664], [2.692, 5.639, 9.482], [4.866, 0.684, 8.944], [6.219, 2.989, 8.888], [9.769, 6.732, 3.312], [4.213, 7.596, 8.831], [5.115, 8.164, 5.012], [11.449, 8.162, 1.762], [2.022, 10.488, 5.817], [10.318, 5.987, 0.943], [0.043, 8.923, 7.063], [4.209, 9.893, 10.062], [1.832, 3.625, 7.146], [4.051, 10.387, 7.415], [3.022, 9.42, 3.953], [1.07, 0.604, 10.923], [8.397, 0.271, 9.557], [4.228, 2.629, 10.585], [0.077, 1.071, 1.511], [7.649, 7.68, 4.514], [9.949, 8.864, 4.877], [6.367, 10.054, 8.633], [10.315, 2.783, 3.118], [6.167, 5.975, 1.469], [7.86, 3.979, 0.723], [2.974, 2.815, 0.945], [2.957, 6.031, 6.933], [10.275, 4.118, 5.071], [4.867, 8.172, 2.4], [0.182, 10.44, 0.673], [0.257, 1.715, 6.093], [10.012, 5.723, 10.133], [0.781, 7.409, 8.924], [8.782, 1.483, 0.313], [3.125, 6.86, 3.839], [0.659, 9.33, 4.313], [6.403, 1.299, 10.932], [7.505, 10.686, 0.249], [5.12, 7.785, 11.372], [9.494, 6.453, 5.931], [0.73, 1.711, 8.643], [2.541, 7.903, 10.82], [9.08, 3.333, 9.986], [7.006, 9.937, 5.957], [8.839, 9.739, 8.034], [5.241, 3.54, 1.021], [10.513, 3.325, 0.619], [9.364, 9.904, 2.07], [2.126, 4.696, 4.769], [0.631, 6.028, 11.105], [1.775, 10.873, 8.538], [7.246, 8.326, 1.294], [2.688, 1.16, 6.951], [10.871, 11.013, 9.352], [9.566, 8.927, 11.487], [1.09, 3.387, 2.211], [10.05, 4.519, 7.734], [6.933, 7.886, 7.108], [10.777, 11.045, 5.141], [9.481, 1.868, 5.088], [2.951, 4.789, 2.265]], "Si": [[9.253, 7.443, 4.664], [6.3, 4.605, 9.071], [5.436, 1.905, 9.798], [2.629, 11.1, 7.152], [7.342, 9.44, 7.505], [8.301, 9.444, 0.882], [9.245, 4.701, 9.12], [4.04, 8.305, 10.3], [4.039, 8.175, 3.793], [10.431, 0.851, 5.908], [9.47, 11.146, 8.561], [1.841, 5.013, 6.322], [11.284, 2.611, 1.857], [10.981, 6.696, 2.259], [0.736, 0.26, 9.374], [10.405, 5.173, 6.288], [2.198, 5.622, 3.443], [1.671, 6.728, 10.12], [6.616, 8.373, 5.543], [9.027, 3.064, 0.04], [10.635, 9.384, 1.135], [5.828, 7.553, 1.261], [4.879, 10.634, 8.78], [7.798, 0.513, 11.024], [1.377, 2.088, 7.198], [3.774, 6.108, 8.331], [6.371, 4.627, 0.596]]}}, "structure_relaxed_by_dft": {"cubic_cell_side_angstrom": 11.548, "positions_angstrom": {"B": [[0.445, 0.219, 0.533], [10.981, 9.738, 4.838], [1.894, 9.731, 4.686], [4.176, 3.019, 0.324], [2.352, 3.666, 1.789], [10.804, 5.886, 11.243], [10.021, 2.948, 4.431], [0.398, 8.194, 7.981]], "O": [[9.687, 0.533, 7.284], [6.067, 5.026, 10.596], [0.717, 6.037, 2.977], [5.098, 5.21, 8.177], [0.393, 5.72, 6.396], [7.763, 5.17, 8.653], [2.696, 5.626, 9.482], [4.869, 0.679, 8.93], [6.23, 2.987, 8.872], [9.765, 6.749, 3.325], [4.213, 7.592, 8.836], [5.105, 8.168, 5.018], [11.456, 8.15, 1.764], [2.004, 10.464, 5.825], [10.323, 5.97, 0.964], [0.015, 8.939, 7.095], [4.187, 9.894, 10.063], [1.816, 3.627, 7.143], [4.047, 10.371, 7.409], [3.021, 9.423, 3.948], [1.074, 0.6, 10.926], [8.394, 0.27, 9.542], [4.237, 2.638, 10.562], [0.084, 1.081, 1.519], [7.638, 7.684, 4.521], [9.935, 8.875, 4.9], [6.355, 10.035, 8.646], [10.311, 2.807, 3.11], [6.175, 5.974, 1.459], [7.864, 3.975, 0.699], [2.963, 2.834, 0.919], [2.955, 6.032, 6.934], [10.272, 4.122, 5.079], [4.866, 8.16, 2.404], [0.185, 10.44, 0.695], [0.244, 1.712, 6.093], [9.991, 5.726, 10.15], [0.793, 7.409, 8.928], [8.789, 1.481, 0.3], [3.115, 6.866, 3.853], [0.649, 9.324, 4.301], [6.405, 1.297, 10.917], [7.523, 10.684, 0.248], [5.137, 7.794, 11.37], [9.485, 6.459, 5.941], [0.73, 1.711, 8.64], [2.547, 7.88, 10.833], [9.091, 3.327, 9.966], [7.005, 9.93, 5.978], [8.832, 9.71, 8.059], [5.241, 3.54, 1.01], [10.525, 3.322, 0.601], [9.372, 9.896, 2.087], [2.148, 4.682, 4.767], [0.627, 6.012, 11.101], [1.779, 10.875, 8.539], [7.251, 8.33, 1.31], [2.678, 1.155, 6.932], [10.869, 11.015, 9.353], [9.574, 8.924, 11.49], [1.091, 3.398, 2.217], [10.071, 4.537, 7.737], [6.92, 7.867, 7.118], [10.773, 11.062, 5.091], [9.469, 1.872, 5.076], [2.946, 4.808, 2.251]], "Si": [[9.242, 7.452, 4.676], [6.306, 4.604, 9.055], [5.442, 1.905, 9.78], [2.626, 11.091, 7.144], [7.334, 9.419, 7.526], [8.309, 9.444, 0.894], [9.25, 4.707, 9.116], [4.042, 8.302, 10.308], [4.035, 8.175, 3.794], [10.417, 0.85, 5.888], [9.468, 11.127, 8.556], [1.846, 5.012, 6.314], [11.285, 2.623, 1.855], [10.98, 6.691, 2.275], [0.739, 0.262, 9.378], [10.408, 5.185, 6.285], [2.201, 5.622, 3.448], [1.672, 6.712, 10.124], [6.605, 8.37, 5.554], [9.036, 3.062, 0.024], [10.643, 9.377, 1.147], [5.837, 7.551, 1.264], [4.868, 10.626, 8.779], [7.8, 0.512, 11.013], [1.37, 2.085, 7.191], [3.776, 6.103, 8.33], [6.373, 4.624, 0.584]]}}, "notes_on_the_results": {"known_limit": "Over the 6 cells of amorphous Si₇₇B₂₃ oxide, 3 of the 48 B atoms have only two neighbours. The learned potential's fast quench often leaves such atoms, so boron's coordination here, and the properties that depend on it, needn't be a real glass's."}, "run_times": ["melt and quench on the learned potential PET-MAD-S 1.6 (with VASP's single points, to correct its pressure), 5 runs (101 atoms): 4,156 to 7,493 s each on 4 vCPUs (AMD EPYC, Intel Xeon).", "r²SCAN+rVV10 relaxation in VASP, 6 runs (98 to 101 atoms): 208 to 460 s each on 16 vCPUs (AMD EPYC, Intel Xeon).", "r²SCAN response to a field in VASP, 4 runs (101 atoms): 721 to 2,018 s each on 16 vCPUs (AMD EPYC, Intel Xeon).", "r²SCAN response to a field in VASP (again, by damped steps, as the Born charges had missed their sum rule), 3 runs (101 atoms): 1,716 to 2,259 s each on 16 vCPUs (AMD EPYC).", "r²SCAN+rVV10 force constants in VASP, 4 runs (101 atoms): 496 to 609 s each on 16 vCPUs (AMD EPYC).", "r²SCAN+rVV10 elastic constants in VASP, 6 runs (98 to 101 atoms): 674 to 1,132 s each on 16 vCPUs (AMD EPYC, Intel Xeon).", "HSE06 levels in VASP, 4 runs (101 atoms): 117 to 190 s each on 16 vCPUs (AMD EPYC, Intel Xeon).", "r²SCAN optical spectrum in VASP, 4 runs (101 atoms): 394 to 609 s each on 16 vCPUs (AMD EPYC).", "melt and quench on the learned potential PET-MAD-S 1.6 (98 atoms): 6,412 s on 4 vCPUs (AMD EPYC)."]}